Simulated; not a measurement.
{"formula": "LiZnN", "space_group": "F-43m", "property": "relaxed structure and ground state", "method": {"name": "SCAN", "program": "VASP 6.6.1", "in_general": "The crystal is relaxed with density functional theory in VASP, a plane-wave PAW code, using SCAN, a meta-GGA functional, with spin. DFT starts from a learned potential's guess (PET-MAD or PET-OMat) where that lies near the starting structure, and from the starting structure too where the guess goes far. A few collinear magnetic orders are tried wherever a moment survives, and the relaxation keeps the starting symmetry unless such an order lowers it. All this is at 0 K, for perfectly ordered crystals, without zero-point energy, spin–orbit coupling, a Hubbard U or long-range dispersion forces. VASP gives the energies, forces and stresses, and our own optimiser moves the atoms and the cell, with the stress corrected for the finite cutoff."}, "values": {"volume_Å3_per_atom": 9.54, "density_g_per_cm3": 5.01, "formation_energy_eV_per_atom": -0.383, "band_gap_eV": 1.02, "least_direct_gap_eV": 1.02, "magnetic_order": "none"}, "structure": {"cell": {"a": 4.856}, "sites": [["Li", "4a", 0, 0, 0], ["Zn", "4b", 0.5, 0.5, 0.5], ["N", "4c", 0.25, 0.25, 0.25]], "relaxed_in": "SCAN", "starting_structure": "a measured one from the Crystallography Open Database", "before_relaxation": {"space_group": "F-43m", "cell": {"a": 4.877}, "sites": [["Li", "4a", 0, 0, 0], ["Zn", "4b", 0.5, 0.5, 0.5], ["N", "4c", 0.25, 0.25, 0.25]]}}, "measured": ["Measured at an unlisted temperature: a = 4.877 Å (Juza and Hund, Naturwissenschaften 33, 121, 1946; COD 1528616). Cells that old were often given in kX units, and so may be 0.2% too short. The relaxed volume is 1.3% smaller."], "notes_on_the_results": {"notes": ["Relaxed LiZnN: space group F-43m, 3 atoms in the primitive cell, 9.54 Å³ per atom, 5.01 g/cm³", "Neighbours: Li has 4 N at 2.10 Å and 6 Zn at 2.43 Å [LiN₄ tetrahedron]. Zn has 4 N at 2.10 Å and 6 Li at 2.43 Å [ZnN₄ tetrahedron]. N has 4 Li at 2.10 Å and 4 Zn at 2.10 Å [NLi₄Zn₄ cube]. The shortest Li–Li distance is 3.43 Å and Zn–Zn 3.43 Å.", "Formation energy: −0.383 eV per atom, from bcc Li (space group Im-3m), hcp Zn (space group P6_3/mmc) and N₂ molecules.", "Magnetism: no moments survive from a start with parallel spins.", "Band gap (SCAN): 1.02 eV, direct, at Γ."]}, "run_times": {"this_calculation": ["VASP, SCAN single point, 2 runs (3 atoms): 31 s (6×6×6 k-mesh, spin-polarised, light settings) and 36 s (9×9×9 k-mesh) on 4 vCPUs (Intel Xeon).", "The learned potential PET-OMat, finite-difference Hessian to precondition DFT's relaxation (3 atoms): 9 s on 4 vCPUs (Intel Xeon).", "VASP, SCAN relaxation (3 atoms, 7×7×7 k-mesh, 3 steps): 92 s on 4 vCPUs (AMD EPYC).", "VASP, SCAN single point with band energies (3 atoms, 7×7×7 k-mesh, bands at 74 k-points): 77 s on 4 vCPUs (Intel Xeon).", "Together these used 16 vCPU-minutes."]}}